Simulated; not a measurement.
{"formula": "CaUO3", "space_group": "Pmma", "property": "relaxed structure and formation energy", "method": {"name": "r²SCAN+U (U = 1 eV on uranium)", "program": "dft", "known_error": "On oxides and halides of Ce and uranium in our tests, it missed measured formation enthalpies by 0.04 eV per atom on average."}, "notes": ["A learned potential took the relaxation's first steps, and DFT finished it. No distortion of lower symmetry was looked for, except any that an order of spins or orbitals brings, so the crystal may be unstable against one.", "The values with spin–orbit coupling rest on a further run, with no atom moved and the spins started along c. All the others leave it out.", "The hull is built from a list of measured and predicted phases of these elements, in the same method. Most of those were relaxed by a learned potential and then loosely by DFT, which in a few left the potential's cell as it was.", "The energies of the metals with a U, and of O₂, F₂ and Cl₂, each have a shift that is fitted to measured formation enthalpies.", "A label such as O1 counts that element's sites, in the structure's order.", "The formation energy is relative to fcc Ca, uranium's fitted energy and O₂'s fitted energy.", "Our list of phases has no other structure of this formula, so none was compared.", "The moments on uranium are the spins alone, without the orbital moment, which opposes the spin and is usually as large or larger. The real moments on uranium, and their order, may be quite different, or they may vanish.", "Uranium has no stable isotope, so this crystal is radioactive.", "Its gap is called direct or indirect in the zone of the magnetic cell, which is twice as large as the crystal's primitive cell and folds its bands.", "The formation energy isn't corrected for spin–orbit coupling.", "In our tests on UO₂, CeO₂ and CeF₃, the gap in r²SCAN+U was about 1 to 3 eV too narrow (against the measured gaps in Chen and Kaltsoyannis, J. Phys. Chem. C 126, 11426, 2022; Lukens et al., Chemical Science, 2023; and Itoh et al., Journal of Luminescence, 2009).", "With spin–orbit coupling a gap in r²SCAN+U is usually too narrow, so it needn't be nearer the real one than the gap without.", "r²SCAN+U can choose the wrong magnetic order, or give one to a crystal that really has none."], "caution": "Some of these results are doubtful; see the notes after them.", "values": {"formation_energy_eV_per_atom": -3.448, "energy_above_hull_meV_per_atom": 87, "band_gap_eV": 1.34, "gap_is_direct": true, "least_direct_gap_eV": 1.34, "density_g_per_cm3": 6.92, "volume_Å3_per_atom": 15.66, "magnetic_order": "antiferromagnetic", "kind_of_order_is_decided_in_this_method": true, "net_moment_μB_per_formula_unit": 0.0, "band_gap_with_spin_orbit_eV": 1.21, "dimensions_of_bonding": 3, "is_polar": false, "nearest_neighbours_Å": {"U–O": 2.16, "Ca–O": 2.31}, "neighbours": {"Ca": "6 O (2 at 2.31 and 4 at 2.42 Å)", "U": "6 O (2 at 2.16, 2 at 2.23 and 2 at 2.46 Å)", "O1": "2 U at 2.23 Å and 2 Ca at 2.31 Å", "O2": "2 U at 2.16 and 2.46 Å and 2 Ca at 2.42 Å"}, "shortest_distances_of_other_pairs_Å": {"Ca–U": 3.68, "Ca–Ca": 3.72, "U–U": 3.75}, "lowest_mixture_of_other_formulas": [{"formula": "UO2", "space_group": "Cmce", "share_of_atoms": 0.6, "formation_energy_eV_per_atom": -3.696, "structure_is_from": "our own calculations"}, {"formula": "CaO", "space_group": "Fm-3m", "share_of_atoms": 0.4, "formation_energy_eV_per_atom": -3.293, "structure_is_from": "the Materials Project"}], "energy_above_that_mixture_meV_per_atom": 87}, "measured": ["Measured on CaUO3 (perovskite type): density 7.57 g/cm³ (X-ray cell volume)."], "structure": {"cell": {"a": 7.44, "b": 3.794, "c": 5.548}, "sites": [["Ca", "2a", 0, 0, 0], ["U", "2f", 0.25, 0.5, 0.4596], ["O", "2e", 0.25, 0, 0.2469], ["O", "4j", 0.047, 0.5, 0.7369]], "relaxed_in": "r²SCAN+U (U = 1 eV on uranium)", "before_relaxation": {"source": "a calculated one from the Alexandria database", "space_group": "Pmma", "cell": {"a": 7.402, "b": 3.806, "c": 5.557}, "sites": [["Ca", "2a", 0, 0, 0], ["U", "2f", 0.25, 0.5, 0.4622], ["O", "2e", 0.25, 0, 0.2553], ["O", "4j", 0.0446, 0.5, 0.7353]]}}, "notes_on_the_results": {"notes": ["Through its 6 O, Ca shares edges with 2 Ca and 4 U, and corners with 2 Ca (Ca–O–Ca 107°) and 4 U. Through its 6 O, U shares edges with 4 Ca and 2 U, and corners with 4 Ca and 2 U (U–O–U 116°).", "Occupations of the f shells' natural orbitals, out of 1 for each spin, with U = 1 eV on uranium: U, majority 0.97, 0.90, 0.17, 0.10, 0.07, 0.05 × 2 and minority 0.13, 0.07, 0.06, 0.05 × 2, 0.04, 0.03. These 5f orbitals are found without spin–orbit coupling, which would mix them, so the real states are combinations of them.", "The electrons with a U may settle in several states, and this is the lowest that a search found in this cell."]}, "run_times": {"relaxation_and_ground_state": ["The learned potential PET-OMat, first guess at the structure, which DFT may not use (10 atoms): 10 s on 4 vCPUs (AMD EPYC).", "r²SCAN+U single point, 20 runs: from 5 s (10 atoms, 80 k-points, light settings) to 48 s (10 atoms, 256 k-points, spin-polarised) on 4 vCPUs, summing to 8.1 min.", "r²SCAN+U single point, 3 runs (20 atoms, spin-polarised): from 10 s (48 k-points, light settings) to 66 s (45 k-points, light settings) on 16 vCPUs, summing to 1.9 min.", "r²SCAN+U search for the lowest filling of the orbitals, 2 runs (spin-polarised, light settings): 9 s (10 atoms, 16 k-points) and 13 s (20 atoms, 8 k-points) on 4 vCPUs (AMD EPYC).", "r²SCAN+U relaxation (10 atoms, 120 k-points, spin-polarised, 8 steps): 37 s on 16 vCPUs (AMD EPYC).", "r²SCAN+U single point with band energies, 2 runs (20 atoms, 128 k-points, spin-polarised): 35 s (bands at 4 k-points) and 2.3 min (bands at 55 k-points) on 16 vCPUs (Intel Xeon).", "r²SCAN+U single point with band energies (20 atoms, 3×3×3 k-mesh, bands at 10 k-points, spin-polarised): 20 s on 4 vCPUs (AMD EPYC).", "r²SCAN+U+SOC single point with band energies, 2 runs (20 atoms, 3×3×3 k-mesh): 2.4 min (bands at 10 k-points) and 11 min (with a search for the band edges over many further k-points) on 16 vCPUs (Intel Xeon).", "Together these used 5.6 vCPU-hours."]}}